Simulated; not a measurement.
{"formula": "V3Mo3Si2", "space_group": "R32", "property": "relaxed structure and formation energy", "method": {"name": "r²SCAN", "program": "dft", "known_error": "On alloys and other crystals with few anions or none in our tests, it missed measured formation enthalpies by 0.05 eV per atom and volumes by 1.5% on average. Its competing phases and elements may have used any of our builds. Put on one zero, their energies agreed within 0.13 meV per atom in nine of ten, but about one magnetic run in fifty ended in another state."}, "notes": ["A learned potential took the relaxation's first steps, and DFT finished it. No distortion of lower symmetry was looked for, except any that an order of spins or orbitals brings, so the crystal may be unstable against one.", "The hull is built from a list of measured and predicted phases of these elements, in the same method. Most of those were relaxed by a learned potential and then loosely by DFT, which in a few left the potential's cell as it was.", "In our tests the cohesive energies of 22 transition metals missed by 0.4 eV per atom on average, and a compound carries its elements' errors in proportion.", "The states at the Fermi level are averaged over about 0.1 eV.", "The formation energy is relative to bcc V, bcc Mo and diamond Si.", "Our list of phases has no other structure of this formula, so none was compared.", "The relaxed crystal is itself among the listed phases, one from the Materials Project."], "structure": {"cell": {"a": 6.754, "c": 8.27}, "sites": [["V", "9d", 0.2514, 0, 0], ["Mo", "9e", 0.7507, 0, 0.5], ["Si", "6c", 0, 0, 0.2431]], "relaxed_in": "r²SCAN", "before_relaxation": {"source": "a calculated one from the Materials Project", "space_group": "R32", "cell": {"a": 6.762, "c": 8.278}, "sites": [["V", "9d", 0.2513, 0, 0], ["Mo", "9e", 0.7505, 0, 0.5], ["Si", "6c", 0, 0, 0.2432]]}}, "values": {"formation_energy_eV_per_atom": -0.515, "energy_above_hull_meV_per_atom": 0, "cohesive_energy_eV_per_atom": 5.54, "band_gap_eV": 0.0, "states_at_fermi_level_per_eV_per_atom": 0.38, "unenhanced_sommerfeld_coefficient_mJ_per_K2_per_mol_of_atoms": 0.89, "density_g_per_cm3": 7.58, "volume_Å3_per_atom": 13.61, "magnetic_order": "none", "dimensions_of_bonding": 3, "is_polar": false, "nearest_neighbours_Å": {"V–Mo": 2.39, "V–Si": 2.63}, "neighbours": {"V": "6 Mo (2 at 2.39, 2 at 2.91 and 2 at 2.93 Å), 4 Si (2 at 2.63 and 2 at 2.68 Å) and 4 V (2 at 2.92 and 2 at 2.94 Å)", "Mo": "6 V (2 at 2.39, 2 at 2.91 and 2 at 2.93 Å), 4 Si (2 at 2.66 and 2 at 2.71 Å) and 4 Mo (2 at 2.92 and 2 at 2.93 Å)", "Si": "6 V (3 at 2.63 and 3 at 2.68 Å) and 6 Mo (3 at 2.66 and 3 at 2.71 Å) [icosahedron]"}, "lowest_mixture_of_other_formulas": [{"formula": "V2MoSi", "space_group": "Ama2", "share_of_atoms": 0.5, "formation_energy_eV_per_atom": -0.521, "structure_is_from": "OQMD"}, {"formula": "VMo2Si", "space_group": "Ama2", "share_of_atoms": 0.5, "formation_energy_eV_per_atom": -0.461, "structure_is_from": "OQMD"}], "energy_above_that_mixture_meV_per_atom": -23}, "notes_on_the_results": {"notes": ["No lower state came from starting with parallel spins."]}, "run_times": {"relaxation_and_ground_state": ["r²SCAN single point, 5 runs (8 atoms): from 6 s (108 k-points, spin-polarised) to 22 s (864 k-points) on 4 vCPUs, summing to 71 s.", "r²SCAN relaxation (8 atoms, 500 k-points, 5 steps): 13 s on 4 vCPUs (Intel Xeon 6975P-C).", "r²SCAN single point with band energies (8 atoms, 500 k-points, bands at 213 k-points): 16 s on 4 vCPUs (Intel Xeon 6975P-C).", "Together these used 6.7 vCPU-minutes."]}}